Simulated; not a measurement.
{"formula": "AgIn5S8", "space_group": "F-43m", "property": "point defect", "of": {"defect": "interstitial Ag"}, "method": {"name": "r²SCAN supercell at one k-point, searched from several starting structures in PBEsol, corrected for its size, and set against HSE06's band edges", "program": "VASP 6.6.1, with our DFT code for the band edges and the permittivity, and pydefect 0.10.1 for the correction"}, "notes": ["Charges from +3 to −1 were calculated, in a supercell of 56 atoms whose images lie 10.9 Å apart. There, at one mean-value k-point, away from Γ, VASP relaxed eleven defect structures with PBEsol, and then, with r²SCAN, the best at each charge that the defect held. A relaxation stops, often at its first step in the second functional, once it is predicted to gain under 4 meV more in the first or 8 meV in the second, and that gain is counted. One that runs out of steps may have up to 50 meV left. The size correction (after Kumagai and Oba) uses a static permittivity of 12.8, from our DFT code's perturbation theory with r²SCAN. That functional gives this crystal a direct gap of only 0.51 eV, so the permittivity is a rough one, from a coarse k-mesh that avoids the points of high symmetry.", "Where Ag has a partly filled d or f shell, its levels are less sure, since r²SCAN misplaces such a shell.", "The remaining notes are on the crystal's structure and ground state.", "r²SCAN puts Cu's and Ag's filled d levels too high, so such a compound's gap is typically 0.6 to 1.1 eV too narrow, and can close."], "caution": "Some of these results are doubtful; see the notes after them.", "values": {"host_band_gap_eV": 0.95, "stable_charges": [1, 0], "transition_levels": [{"charges": "+1/0", "above_valence_band_eV": 0.94, "below_conduction_band_eV": 0.01, "kind": "shallow donor"}], "formation_energy_with_fermi_level_at_valence_band_top_eV": {"+3": 0.77, "+2": 0.31, "+1": -0.18, "0": 0.76}, "formation_energy_with_fermi_level_in_mid_gap_eV": 0.29, "growth_for_these_energies": {"favours_the_defect": "most", "chemical_potentials_from_elements_at_0_K_eV": {"Ag": 0.0}, "in_equilibrium_with": ["elemental Ag"]}, "opposite_growth": {"chemical_potentials_from_elements_at_0_K_eV": {"Ag": -0.56}, "in_equilibrium_with": ["elemental S", "solid In₂S₃ from the Materials Project"], "adds_to_formation_energy_eV": 0.56}}, "structure": {"cell": {"a": 10.882}, "sites": [["Ag", "4a", 0, 0, 0], ["In", "4c", 0.25, 0.25, 0.25], ["In", "16e", 0.6309, 0.6309, 0.6309], ["S", "16e", 0.3839, 0.3839, 0.3839], ["S", "16e", 0.8676, 0.8676, 0.8676]], "relaxed_in": "r²SCAN", "starting_structure": "a calculated one from the Materials Project"}, "ground_state": {"method": "r²SCAN", "program": "our DFT code", "energy_above_hull_meV_per_atom": 0, "magnetic_order": "none"}, "notes_on_the_results": {"notes": ["Aligned by the mean electrostatic potential, HSE06's valence-band top lies 0.45 eV below r²SCAN's, and its conduction-band bottom 0.08 eV above r²SCAN's, whose gap is 0.43 eV with the supercell's settings. Unless it is said below, a deep level stays put while those edges move, so its depth changes by that edge's shift.", "The level (+1/0) is shallow: no deeper state of its electron was found by a search that began in PBEsol, and a hydrogen-like model with a calculated band mass of 0.14 free-electron masses binds it by roughly 0.011 eV.", "At a charge of +1, it has 1 Ag at 2.63 Å, 6 S at 2.70 to 2.89 Å and 1 In at 2.72 Å.", "With the Fermi level less than 0.18 eV above the valence-band top its energy is below zero, so it would form until it had pushed the Fermi level back.", "At a charge of +3 and +2, where it isn't stable, the last carriers may be the band's own, which only so small a cell holds near the defect. Only its likeliest places were calculated, so a lower one may have been missed. Only the nearest neighbours are listed, so longer bonds may be left out.", "The remaining notes are on the crystal's structure and ground state.", "Learned potentials relaxed some other structures of this formula and put them higher, and DFT didn't calculate them, so one may still be lower."], "on_the_method": {"known_error": "This sort of defect wasn't checked systematically, but donors' levels deeper than 0.1 eV were 0.4 eV from measured ones on average, and anion vacancies' 0.6 eV; formation energies were 0.5 eV off for Schottky and Frenkel pairs, nearly all in halides, and a like calculation of neutral oxygen vacancies was 0.8 eV off."}}, "run_times": {"this_property": ["Our DFT code, r²SCAN single point (14 atoms, 3×3×3 k-mesh): 5 s on 4 vCPUs (AMD EPYC 9R45).", "Our DFT code, HSE06 single point with band energies (14 atoms, 4×4×4 k-mesh, bands at 1 k-point): 77 s on 16 vCPUs (Intel Xeon).", "Our DFT code, HSE06 single point (14 atoms, 4×4×4 k-mesh): 43 s on 16 vCPUs (Intel Xeon).", "Our DFT code, r²SCAN single point with band energies (14 atoms, 4×4×4 k-mesh, bands at 4 k-points): 20 s on 4 vCPUs (Intel Xeon).", "Our DFT code, r²SCAN DFPT permittivity and Born charges with their ground state (14 atoms, 3×3×3 k-mesh): 5.4 min on 4 vCPUs (Intel Xeon).", "Our DFT code, r²SCAN DFPT Γ-point phonons with their ground state (14 atoms, 3×3×3 k-mesh): 10 min on 16 vCPUs (Intel Xeon).", "pydefect, finite-size charge corrections, 13 runs: 2 to 3 s each on 4 vCPUs (Intel Xeon), summing to 27 s.", "Its runs, timed or not, include those on the perfect crystal, and any on an element, but not those behind its hull of competing phases."]}}